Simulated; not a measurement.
{"formula": "Rb2GeS3", "space_group": "C2/m", "property": "spin–orbit splittings at the band edges", "method": {"name": "r²SCAN with spin–orbit coupling", "program": "dft", "known_error": "In our tests on 11 semiconductors with no atom heavier than tellurium, r²SCAN's split-off energies were typically 5% under the measured ones (in Carrier and Wei, arXiv:cond-mat/0403409), while its gaps are usually too narrow, and its spin splittings have had only one test against measurement (Sakano et al., arXiv:1205.3005)."}, "notes": ["The bands, and so the gap, were made self-consistent with spin–orbit coupling, with no atom moved.", "The crystal has an inversion, which with time reversal keeps every level twofold, so no band's spins are split.", "Coordinates of k are in the reciprocal axes of the conventional cell.", "The remaining notes are on the crystal's structure and ground state.", "The gap in r²SCAN+rVV10 is typically 20 to 30% too narrow, by our tests."], "caution": "The crystal's structure or ground state is in some doubt; see the notes after the results.", "values": {"r²SCAN_gap_without_the_coupling_eV": 2.66, "r²SCAN_gap_with_the_coupling_eV": 2.66, "valence_top_at": "Γ", "conduction_bottom_at": "zone-boundary point k = (1, 0, −0.5)", "valence_spin_splitting_meV": 0, "valence_spin_splitting_coefficient_α_eV_Å": 0, "conduction_spin_splitting_meV": 0, "conduction_spin_splitting_coefficient_α_eV_Å": 0}, "structure": {"cell": {"a": 13.328, "b": 6.864, "c": 9.581, "beta": 124.89}, "sites": [["Rb", "4i", 0.082, 0, 0.3626], ["Rb", "4i", 0.3059, 0, 0.1844], ["Ge", "4i", 0.3804, 0, 0.8144], ["S", "4g", 0, 0.2552, 0], ["S", "4i", 0.2035, 0, 0.7739], ["S", "4i", 0.3873, 0, 0.5949]], "relaxed_in": "r²SCAN+rVV10", "starting_structure": "a measured one from the Crystallography Open Database"}, "ground_state": {"method": "r²SCAN+rVV10", "program": "dft", "energy_above_hull_meV_per_atom": 0, "magnetic_order": "none"}, "notes_on_the_results": {"notes": ["Without the coupling, neither edge is a threefold level that lies clear of the other bands, so no split-off energy is given.", "The remaining notes are on the crystal's structure and ground state.", "Learned potentials relaxed some other structures of this formula and put them higher, and DFT didn't calculate them, so one may still be lower."]}, "run_times": {"this_property": ["r²SCAN single point, 2 runs (12 atoms): 7 s (30 k-points) and 13 s (108 k-points) on 4 vCPUs (AMD EPYC).", "r²SCAN single point with band energies (12 atoms, 30 k-points, bands at 69 k-points): 7 s on 16 vCPUs (AMD EPYC).", "r²SCAN single point with band energies (12 atoms, 30 k-points, bands at 11 k-points): 9 s on 4 vCPUs (AMD EPYC).", "r²SCAN+SOC single point with band energies (12 atoms, 30 k-points, with a search for the band edges over many further k-points): 16 s on 16 vCPUs (AMD EPYC).", "Together these used 8.1 vCPU-minutes."]}}